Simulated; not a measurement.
{"formula": "Ca3CdN", "space_group": "Pm-3m", "property": "refractive index and optical absorption", "method": {"name": "r²SCAN by independent particles, moved to HSE06's gap, without excitons, local fields, phonons or spin–orbit coupling", "program": "dft", "known_error": "We have no test on magnets, and in our tests on 54 other crystals with direct gaps over 1.2 eV, it missed the refractive index measured below the gap by 3% on average."}, "notes": ["In a magnet one shift for all transitions is crude, and those within an ion's own shell, which colour many such crystals, are missing.", "The onsets share the error of HSE06's gap. We have no test on such magnets, and in our tests on 44 magnetic insulators of 3d metals HSE06 missed the measured gap by 0.7 eV on average.", "The remaining notes are on the crystal's structure and ground state.", "r²SCAN can choose the wrong magnetic order, or give one to a crystal that really has none."], "caution": "Some of these results are doubtful; see the notes after them.", "values": {"refractive_index_at_long_wavelengths": 5.14, "electronic_permittivity": 26.4, "refractive_index_at_589_nm": 2.33, "abbe_number": null, "onset_of_direct_absorption_at_1_per_μm_eV": 0.57, "onset_above_band_gap_eV": 0.1, "onset_of_direct_absorption_at_10_per_μm_eV": 0.65, "direct_absorption_at_589_nm_per_μm": 17, "efficiency_of_an_ideal_solar_cell_0.5_μm_thick_by_direct_absorption_percent": 12.5}, "structure": {"cell": {"a": 4.923}, "sites": [["Ca", "3c", 0, 0.5, 0.5], ["Cd", "1a", 0, 0, 0], ["N", "1b", 0.5, 0.5, 0.5]], "relaxed_in": "r²SCAN", "starting_structure": "a calculated one from the Alexandria database"}, "ground_state": {"method": "r²SCAN", "program": "dft", "energy_above_hull_meV_per_atom": 7, "magnetic_order": "antiferromagnetic"}, "notes_on_the_results": {"notes": ["Every transition is moved up by 0.03 eV, which makes the least direct gap 0.56 eV, as in HSE06. The band gap in HSE06 is 0.47 eV, and without phonons nothing is absorbed between the two.", "The transition across r²SCAN's least direct gap is allowed: its Kane energy 2|p|²/m is 1.48 eV, as a mean over polarisations. That is summed over the 2 transitions within about 0.03 eV of the lowest.", "Up to 8 eV, the mean ε₂, smoothed by 0.1 eV, has 5 peaks, of which the lowest in energy and the most prominent are 53 at 0.8 eV, 9.4 at 3.8 eV, 3.3 at 5.3 eV and 3.2 at 6.5 eV.", "Light of 589 nm lies above the direct gap, so the index there is the real part of a complex one, which we haven't tested and which can change fast with the wavelength. The index rises by 0.8809 from 656 to 486 nm, for an Abbe number of 1.5, which doesn't count, since the crystal absorbs at or near those wavelengths.", "Sunlight (AM1.5G) offers 66.8 mA/cm² above the band gap of 0.47 eV, of which a film 500 nm thick on a mirror, with no reflection at its front, absorbs 63.8 by direct transitions. With only the radiative loss of a perfect absorber with that gap, a film's efficiency would be 12.5%.", "The remaining notes are on the crystal's structure and ground state.", "In r²SCAN, a gap as narrow as this crystal's is often half the real one, or less."]}, "run_times": {"this_property": ["HSE06 single point with band energies (10 atoms, 3×3×3 k-mesh, bands at 4 k-points, spin-polarised): 33 s on 16 vCPUs (Intel Xeon).", "r²SCAN single point with independent-particle optics (10 atoms, 6×6×6 k-mesh, 130 bands, k·p interpolation between the k-points, spin-polarised): 99 s on 4 vCPUs (Intel Xeon).", "r²SCAN single point with independent-particle optics (10 atoms, 6×6×6 k-mesh, 1 k-point for the optics, 46 empty bands, spin-polarised): 34 s on 4 vCPUs (Intel Xeon).", "Together these used 18 vCPU-minutes."]}}